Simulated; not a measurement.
{"material": "amorphous Pr₀.₇Ga₀.₃O₁.₅ on GaN", "family": "amorphous insulators on GaN and silicon carbide", "design": {"channel": "GaN", "host": "Pr", "guest": "Ga", "share": 0.3, "nitrogen": 0}, "what": "one cell of amorphous Pr₀.₇Ga₀.₃O₁.₅", "formula": "Ga12Pr28O60", "method": "Quenched from the melt with the learned potential PET-MAD, which also gave the vibrations, and relaxed with its cell in r²SCAN (our DFT code). The gap with vibrations is from one snapshot, so its difference from the gap at rest is noisy. A gap is at Γ. It passes over one filled level for every 20 anions, and up to as many empty ones that are spread over fewer than ten atoms. The optical permittivity is from r²SCAN in VASP.", "check_against_measurements": {"summary": "Barriers for holes were compared with 18 photoemission values from three groups, mostly of simple oxides on GaN. A change of insulator within one group's values was 0.63 eV off, against 1.03 eV for predicting no change, but among the metal oxides alone it was hardly better than predicting no change. Barriers for electrons failed the same check (1.6 eV off, no better than no change), and oxynitrides, the interface's own dipole and the other properties are unchecked.", "properties": {"barrier for holes": {"bar": "missed, with an error in a change of 0.63 eV, where 0.5 was allowed and predicting no change gives 1.03", "least_change_taken_as_resolved": "0.65 eV"}}, "failed": {"barrier for electrons": "an error in a change of 1.63 eV, against a bar of 0.50 and 1.60 for predicting no change"}}, "known_limit": "Against 12 measured cases on GaN and SiC, ten of this method's conduction edges were within about 0.8 eV, as often high as low. MgO's was about 3 eV too low, and that of an oxide of Al and Ti 1.5 eV too high. So a change in the barrier for electrons between insulators was no better than predicting none. Where our DFT code holds a lanthanide's 4f shell in the core, it uses pslibrary's PAW files with an added f projector. That projector was set by agreement with VASP, so a repeat in VASP isn't wholly independent.", "caveats": ["The learned potential treated Pr as La. DFT has Pr with its 4f shell in the core, so the edges leave out any 4f levels.", "By our own rule, a cell is partly crystallised if its cations' strongest Bragg peak is over half a perfect crystal's. Glassy ones have 0.15 to 0.4 of it, and some lie between.", "The hybrid's gaps of these glasses can miss those of real films by about 2 eV either way. Silica's is 9.9 eV against a measured 8.9 (Afanas'ev and Stesmans, 2000), and MgO's barriers on GaN are 2.3 eV for holes and 0.1 for electrons, against a measured 1.2 and 2.8 (Supardan and colleagues, 2019)."], "quench_ps": 14.1, "partly_crystallised": false, "density_g_cm3": 6.057, "optical_permittivity_zz": 3.898, "gap_ev": {"r2scan": 3.654, "hse06": 4.643, "dielectric_dependent_pbe0": 5.433, "dielectric_dependent_pbe0_with_vibrations": 5.299}, "cations": {"Ga": {"anions_around": 4.083, "median_bond_angstrom": 1.858}, "Pr": {"anions_around": 6.643, "median_bond_angstrom": 2.446}}, "largest_force_left_ev_angstrom": 0.046, "structure_from_learned_potential": {"lattice_angstrom": [[11.795, 0.0, 0.0], [0.0, 11.795, 0.0], [0.0, 0.0, 11.795]], "sites_fractional": [["O", 0.1376, 0.7155, 0.8508], ["Ga", 0.4186, 0.1404, 0.881], ["Pr", 0.8572, 0.1424, 0.6508], ["O", 0.2151, 0.2426, 0.4589], ["Ga", 0.5403, 0.5874, 0.6598], ["O", 0.1622, 0.1163, 0.6802], ["Pr", 0.0941, 0.3054, 0.1951], ["Ga", 0.8923, 0.787, 0.3305], ["O", 0.0947, 0.7386, 0.5751], ["Pr", 0.8783, 0.3183, 0.946], ["Pr", 0.3479, 0.8758, 0.456], ["O", 0.1922, 0.3686, 0.0189], ["O", 0.3163, 0.1607, 0.0007], ["O", 0.8708, 0.8305, 0.9422], ["O", 0.3189, 0.9436, 0.2645], ["Pr", 0.0947, 0.6082, 0.4125], ["O", 0.7223, 0.0449, 0.5459], ["O", 0.9848, 0.1962, 0.502], ["Pr", 0.5877, 0.7008, 0.3534], ["O", 0.3031, 0.6994, 0.3719], ["O", 0.2443, 0.5154, 0.5207], ["Pr", 0.6404, 0.2123, 0.1024], ["O", 0.8333, 0.9824, 0.7616], ["O", 0.761, 0.8302, 0.3993], ["O", 0.519, 0.1191, 0.2184], ["O", 0.0471, 0.8125, 0.3549], ["O", 0.8822, 0.8486, 0.1882], ["O", 0.6741, 0.3856, 0.2032], ["O", 0.7005, 0.544, 0.4015], ["Pr", 0.3221, 0.482, 0.3329], ["Pr", 0.2307, 0.6414, 0.6852], ["Pr", 0.5872, 0.3687, 0.8046], ["O", 0.3013, 0.8532, 0.6638], ["O", 0.3747, 0.0662, 0.5552], ["O", 0.6531, 0.9324, 0.1125], ["O", 0.9983, 0.41, 0.3429], ["Pr", 0.2648, 0.7586, 0.1916], ["O", 0.7879, 0.1371, 0.9827], ["Pr", 0.3761, 0.1637, 0.3621], ["Pr", 0.8009, 0.5588, 0.5644], ["O", 0.6915, 0.2242, 0.7364], ["O", 0.3015, 0.3024, 0.2167], ["O", 0.8389, 0.7162, 0.7062], ["Pr", 0.5535, 0.1108, 0.6303], ["Ga", 0.9406, 0.7711, 0.0684], ["O", 0.6933, 0.6547, 0.1637], ["Pr", 0.3122, 0.3497, 0.6104], ["Pr", 0.7856, 0.6283, 0.8825], ["Ga", 0.1267, 0.1356, 0.5244], ["O", 0.6765, 0.5389, 0.7341], ["Pr", 0.9821, 0.8486, 0.7579], ["Pr", 0.6711, 0.0248, 0.3496], ["O", 0.0269, 0.176, 0.0536], ["Pr", 0.8395, 0.5123, 0.2242], ["O", 0.941, 0.9301, 0.5772], ["O", 0.1663, 0.988, 0.4851], ["Pr", 0.1412, 0.1525, 0.8882], ["Pr", 0.0952, 0.5453, 0.0003], ["O", 0.7945, 0.3531, 0.5074], ["O", 0.6187, 0.7573, 0.9363], ["O", 0.0977, 0.7822, 0.0743], ["O", 0.4969, 0.4394, 0.6318], ["Pr", 0.7296, 0.8568, 0.6006], ["Ga", 0.6257, 0.78, 0.0936], ["O", 0.9054, 0.6342, 0.37], ["O", 0.5862, 0.9307, 0.7323], ["Ga", 0.1713, 0.8387, 0.9453], ["O", 0.5644, 0.1713, 0.4412], ["Pr", 0.6127, 0.3684, 0.4042], ["Ga", 0.948, 0.3466, 0.4762], ["Pr", 0.4405, 0.8288, 0.8193], ["Ga", 0.3303, 0.3071, 0.0613], ["Ga", 0.2805, 0.0112, 0.6698], ["Pr", 0.4419, 0.9728, 0.1144], ["O", 0.4812, 0.7622, 0.1604], ["O", 0.3455, 0.0207, 0.8126], ["O", 0.5415, 0.0843, 0.9561], ["O", 0.9154, 0.6197, 0.0594], ["Ga", 0.0325, 0.4164, 0.7361], ["O", 0.0941, 0.9638, 0.8956], ["O", 0.9894, 0.457, 0.5883], ["Pr", 0.7031, 0.9656, 0.8993], ["O", 0.9515, 0.4929, 0.8501], ["O", 0.965, 0.4064, 0.0967], ["O", 0.1747, 0.566, 0.2039], ["O", 0.6022, 0.6896, 0.5613], ["Ga", 0.0591, 0.8751, 0.497], ["O", 0.1835, 0.4507, 0.7502], ["O", 0.319, 0.8437, 0.9923], ["O", 0.4739, 0.3512, 0.0174], ["O", 0.7099, 0.4396, 0.9601], ["Pr", 0.561, 0.5132, 0.0978], ["O", 0.7862, 0.1327, 0.2234], ["O", 0.4953, 0.5276, 0.2788], ["Pr", 0.8985, 0.0372, 0.1084], ["O", 0.5337, 0.8928, 0.4135], ["O", 0.4156, 0.3452, 0.4325], ["O", 0.9922, 0.2684, 0.7865], ["O", 0.4309, 0.2426, 0.7644], ["O", 0.4251, 0.6471, 0.7471]]}, "structure_after_r2scan": {"lattice_angstrom": [[12.155, 0.024, -0.292], [0.024, 11.159, 0.062], [-0.292, 0.062, 11.613]], "sites_fractional": [["O", 0.1476, 0.6872, 0.8649], ["Ga", 0.4201, 0.1328, 0.88], ["Pr", 0.8762, 0.127, 0.6405], ["O", 0.1965, 0.2312, 0.401], ["Ga", 0.5418, 0.596, 0.6269], ["O", 0.1914, 0.1433, 0.6413], ["Pr", 0.1132, 0.298, 0.2096], ["Ga", 0.8777, 0.7697, 0.3372], ["O", 0.0793, 0.7158, 0.6059], ["Pr", 0.8492, 0.3213, 0.9038], ["Pr", 0.3723, 0.8623, 0.4583], ["O", 0.1884, 0.3525, 0.0105], ["O", 0.3241, 0.1601, 0.9956], ["O", 0.874, 0.8375, 0.9483], ["O", 0.3126, 0.9766, 0.2627], ["Pr", 0.0727, 0.576, 0.4171], ["O", 0.7208, 0.0468, 0.5498], ["O", 0.9788, 0.1673, 0.4746], ["Pr", 0.6075, 0.7153, 0.3498], ["O", 0.2547, 0.7255, 0.3566], ["O", 0.2399, 0.5164, 0.5147], ["Pr", 0.636, 0.2232, 0.0982], ["O", 0.8276, 0.9685, 0.752], ["O", 0.7631, 0.8427, 0.4041], ["O", 0.5226, 0.1277, 0.2123], ["O", 0.0239, 0.7897, 0.3903], ["O", 0.9221, 0.8493, 0.2024], ["O", 0.6649, 0.4008, 0.2155], ["O", 0.6562, 0.5724, 0.4988], ["Pr", 0.3196, 0.5116, 0.3269], ["Pr", 0.2378, 0.6286, 0.6935], ["Pr", 0.5624, 0.3984, 0.8126], ["O", 0.2979, 0.8466, 0.651], ["O", 0.3885, 0.0642, 0.5449], ["O", 0.6969, 0.9479, 0.1227], ["O", 0.9784, 0.391, 0.3261], ["Pr", 0.154, 0.8695, 0.2564], ["O", 0.7921, 0.1452, 0.9911], ["Pr", 0.384, 0.168, 0.3459], ["Pr", 0.8207, 0.5354, 0.5981], ["O", 0.6939, 0.2509, 0.7665], ["O", 0.3165, 0.3233, 0.2082], ["O", 0.8354, 0.7182, 0.7029], ["Pr", 0.566, 0.1362, 0.636], ["Ga", 0.9532, 0.7715, 0.0693], ["O", 0.7265, 0.6608, 0.1726], ["Pr", 0.3074, 0.3328, 0.5984], ["Pr", 0.7816, 0.6381, 0.8846], ["Ga", 0.126, 0.1248, 0.4927], ["O", 0.6647, 0.5627, 0.7346], ["Pr", 0.9865, 0.8355, 0.7703], ["Pr", 0.6701, 0.0452, 0.3512], ["O", 0.0678, 0.1169, 0.1062], ["Pr", 0.8443, 0.4813, 0.1948], ["O", 0.9972, 0.9606, 0.612], ["O", 0.1684, 0.9671, 0.455], ["Pr", 0.1372, 0.1485, 0.9216], ["Pr", 0.096, 0.5358, 0.0161], ["O", 0.7902, 0.3354, 0.5079], ["O", 0.636, 0.771, 0.9349], ["O", 0.1087, 0.7699, 0.0796], ["O", 0.499, 0.4333, 0.6195], ["Pr", 0.7108, 0.8519, 0.6125], ["Ga", 0.6647, 0.7921, 0.095], ["O", 0.8745, 0.6078, 0.3736], ["O", 0.5852, 0.9448, 0.7326], ["Ga", 0.1936, 0.8198, 0.9526], ["O", 0.5641, 0.1868, 0.4432], ["Pr", 0.5956, 0.3908, 0.4154], ["Ga", 0.9288, 0.3225, 0.4546], ["Pr", 0.4486, 0.8254, 0.8152], ["Ga", 0.3349, 0.3151, 0.0531], ["Ga", 0.2904, 0.0163, 0.6575], ["Pr", 0.4496, 0.9473, 0.1338], ["O", 0.5269, 0.7526, 0.1474], ["O", 0.347, 0.0125, 0.8053], ["O", 0.5407, 0.0727, 0.9619], ["O", 0.9207, 0.6131, 0.0499], ["Ga", 0.0374, 0.397, 0.724], ["O", 0.1138, 0.9475, 0.8914], ["O", 0.9982, 0.4293, 0.5662], ["Pr", 0.709, 0.9792, 0.8996], ["O", 0.9255, 0.4871, 0.7942], ["O", 0.9605, 0.3731, 0.0685], ["O", 0.1415, 0.518, 0.2203], ["O", 0.5249, 0.7467, 0.5489], ["Ga", 0.0756, 0.8594, 0.5261], ["O", 0.1835, 0.4282, 0.7406], ["O", 0.3398, 0.8336, 0.9859], ["O", 0.4693, 0.3754, 0.0086], ["O", 0.7063, 0.4534, 0.9708], ["Pr", 0.5605, 0.5393, 0.1069], ["O", 0.7781, 0.1672, 0.2392], ["O", 0.4994, 0.5477, 0.2919], ["Pr", 0.8875, 0.0535, 0.1395], ["O", 0.525, 0.9033, 0.3461], ["O", 0.4016, 0.3562, 0.4291], ["O", 0.9945, 0.246, 0.7857], ["O", 0.4352, 0.2427, 0.7617], ["O", 0.4328, 0.6304, 0.7459]]}, "run_times": ["r²SCAN and HSE06 on the channel's crystal in our DFT code (4 atoms): 11 s on 16 vCPUs (Intel Xeon).", "melt, quench and vibrations of the glass with PET-MAD, 6 runs (100 atoms): 1,234 to 2,004 s each on 4 vCPUs (AMD EPYC, Intel Xeon).", "r²SCAN relaxation of the glass in our DFT code, 6 runs (100 atoms): 270 to 1,003 s each on 16 vCPUs (AMD EPYC, Intel Xeon).", "levels of the glass in our DFT code, once with HSE06 and twice with dielectric-dependent PBE0, 6 runs (100 atoms): 258 to 734 s each on 16 vCPUs (AMD EPYC, Intel Xeon).", "melt and quench of the insulator on the channel with PET-MAD, 10 runs (277 atoms): 893 to 1,693 s each on 16 vCPUs (AMD EPYC, Intel Xeon).", "r²SCAN relaxation of the stack in our DFT code, 10 runs (367 atoms): 499 to 2,370 s each on 16 vCPUs (AMD EPYC, Intel Xeon)."]}